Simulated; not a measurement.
{"formula": "La4Rh2Cu", "space_group": "Cm", "property": "electric field gradients and quadrupole couplings", "method": {"name": "r²SCAN", "program": "dft", "known_error": "In our tests on 74 crystals, 83 quadrupole couplings of various elements lay typically 10% from the measured ones, and within 25% four times in five, though small ones can be far off."}, "notes": ["The gradients are for atoms at rest. Vzz is the tensor's principal value of largest size. A coupling is the size of eQVzz/h, for the isotope's tabulated quadrupole moment Q (Stone, IAEA, INDC(NDS)-0833, 2021). A site's number counts its element's sites in the structure's order."], "caution": "Some of these results are doubtful; see the notes after them.", "values": {"sites": {"La1": {"Vzz_1e21_V_per_m2": -4.01, "asymmetry": 0.05, "isotope": "139La", "quadrupole_coupling_size_MHz": 20.0, "highest_NQR_line_MHz": 4.28}, "La2": {"Vzz_1e21_V_per_m2": 2.16, "asymmetry": 0.8, "isotope": "139La", "quadrupole_coupling_size_MHz": 10.8, "highest_NQR_line_MHz": 2.15}, "La3": {"Vzz_1e21_V_per_m2": -2.76, "asymmetry": 0.04, "isotope": "139La", "quadrupole_coupling_size_MHz": 13.8, "highest_NQR_line_MHz": 2.95}, "La4": {"Vzz_1e21_V_per_m2": -2.9, "asymmetry": 0.18, "isotope": "139La", "quadrupole_coupling_size_MHz": 14.4, "highest_NQR_line_MHz": 3.08}, "La5": {"Vzz_1e21_V_per_m2": 5.93, "asymmetry": 0.43, "isotope": "139La", "quadrupole_coupling_size_MHz": 29.5, "highest_NQR_line_MHz": 6.21}, "La6": {"Vzz_1e21_V_per_m2": 10.6, "asymmetry": 0.57, "isotope": "139La", "quadrupole_coupling_size_MHz": 53.0, "highest_NQR_line_MHz": 11.0}, "Rh1": {"Vzz_1e21_V_per_m2": 6.73, "asymmetry": 0.23}, "Rh2": {"Vzz_1e21_V_per_m2": -5.0, "asymmetry": 0.08}, "Rh3": {"Vzz_1e21_V_per_m2": 4.66, "asymmetry": 0.88}, "Cu1": {"Vzz_1e21_V_per_m2": -1.25, "asymmetry": 0.08, "Vzz_axis": "towards a neighbouring La", "isotope": "63Cu", "quadrupole_coupling_size_MHz": 6.68, "highest_NQR_line_MHz": 3.34}, "Cu2": {"Vzz_1e21_V_per_m2": 2.88, "asymmetry": 1.0, "isotope": "63Cu", "quadrupole_coupling_size_MHz": 15.3, "highest_NQR_line_MHz": 8.82}}}, "structure": {"cell": {"a": 11.806, "b": 8.996, "c": 7.736, "beta": 110.27}, "sites": [["La", "2a", 0, 0, 0], ["La", "2a", 0.0041, 0, 0.5167], ["La", "2a", 0.4946, 0, 0.9937], ["La", "2a", 0.5077, 0, 0.5209], ["La", "4b", 0.232, 0.238, 0.8774], ["La", "4b", 0.246, 0.2353, 0.3836], ["Rh", "2a", 0.271, 0, 0.6419], ["Rh", "2a", 0.2802, 0, 0.1572], ["Rh", "4b", 0.4631, 0.2535, 0.7365], ["Cu", "2a", 0.7818, 0, 0.1573], ["Cu", "2a", 0.7902, 0, 0.648]], "relaxed_in": "r²SCAN", "starting_structure": "a calculated one from the Alexandria database"}, "ground_state": {"method": "r²SCAN", "program": "dft", "energy_above_hull_meV_per_atom": 47, "magnetic_order": "none"}, "notes_on_the_results": {"notes": ["By Löwdin's projections, Cu1's d orbitals hold 9.71 electrons, and dxy + dx²−y² − (dxz + dyz)/2 − dz² is 0.00, with z along the axis of Vzz; Cu2's d orbitals hold 9.69 electrons, and dxy + dx²−y² − (dxz + dyz)/2 − dz² is −0.01, with z along the axis of Vzz. These counts move charge from anions to cations, so they compare only between sites with like neighbours, and to about 0.03 electron. A positive imbalance makes Vzz more positive, but uneven p orbitals, which aren't counted, often outweigh it.", "At La1, La2, La3, La4, La5, La6, Rh1, Rh2 and Rh3, a coarser mesh of k-points may change the gradient by up to a quarter, or by 0.04 × 10²¹ V/m² where it is small.", "Where the asymmetry is near 1, Vzz's sign and axis say little."]}, "run_times": {"this_property": ["r²SCAN single point with electric field gradients, 2 runs (14 atoms): 32 s (245 k-points) and 1.7 min (490 k-points) on 16 vCPUs (AMD EPYC).", "r²SCAN single point (14 atoms, 245 k-points): 95 s on 16 vCPUs (Intel Xeon).", "Together these used 61 vCPU-minutes."]}}